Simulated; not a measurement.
{"formula": "Cs3Sr(BO3)2", "space_group": "P-3m1", "property": "magnetic ground state among collinear orders", "method": {"name": "r²SCAN", "program": "dft", "known_error": "On oxides and halides that come out as metals without a U in our tests, it told rightly whether a magnet has a net moment or is an antiferromagnet in 25 of 44, and gave moments to 32 of 38 that have no magnetic order. Its competing phases and elements may have used any of our builds. Put on one zero, their energies agreed within 0.13 meV per atom in nine of ten, but about one magnetic run in fifty ended in another state."}, "notes": ["The moments are spins alone, and a site's is that within a sphere whose radius is about 0.4 of its atom's shortest bond.", "r²SCAN can give a metal moments that are too large, or that the real one lacks, and can choose the wrong order."], "caution": "Some of these results are doubtful; see the notes after them.", "values": {"magnetic_order": "ferromagnetic", "kind_of_order_is_decided_in_this_method": false, "net_moment_μB_per_formula_unit": 1.0, "magnetisation_T": 0.05, "site_moments_μB": {"O": 0.11}, "spin_polarisation_at_fermi_level_percent": -100, "whole_band_gap_of_the_insulating_spin_eV": 4.07, "list_of_orders": [{"order": "parallel spins", "energy_meV_per_magnetic_atom": 0}, {"order": "no moments", "energy_meV_per_magnetic_atom": 24}]}, "structure": {"cell": {"a": 6.01, "c": 7.444}, "sites": [["Cs", "1a", 0, 0, 0], ["Cs", "2d", "1/3", "2/3", 0.2594], ["Sr", "1b", 0, 0, 0.5], ["B", "2d", "1/3", "2/3", 0.6955], ["O", "6i", 0.2009, 0.7991, 0.694]], "relaxed_in": "r²SCAN", "starting_structure": "a calculated one from the Alexandria database"}, "ground_state": {"method": "r²SCAN", "program": "dft", "energy_above_hull_meV_per_atom": 42}, "notes_on_the_results": {"notes": ["By their coarse meshes of k-points, the list's energies can be several meV off.", "The polarisation is averaged over about 0.1 eV, and is negative since it favours the minority spin.", "The magnetic order is undecided, since a rougher run with opposed spins, which are slight within the atomic spheres, ended near or below parallel spins and wasn't followed up. The values are for the lowest of the other states.", "No state is clearly lower than this one, of those found from seven collinear starts. The list's distances and energies, per O, are from rougher runs with fewer k-points, on the structure relaxed from parallel spins. With the full k-points, and relaxed only where that promised a gain, the best other state lies 24 meV per O higher. One rougher run, whose opposed spins are slight within the atomic spheres, ended level with parallel spins, and isn't counted among the other states. So parallel spins may lead by less or not at all.", "The ground state's Fermi level lies about 0.1 eV above a gap of about 0.4 eV, with 1 electron between them for every 12 atoms, and about 0.2 eV below a gap of about 3.3 eV, with 1 hole between them for every 12 atoms. It is a half-metal, with its gap in the majority spin. The crystal's carriers and moments are those of holes in its anions' p bands. A functional without exact exchange spreads such holes too far, and so can a hybrid on the same symmetric structure. A real crystal would probably trap them, on single anions or in bonds between two, and not be a magnetic metal."]}}